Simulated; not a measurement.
{"formula": "NiRuRh6", "space_group": "P4/mmm", "property": "magnetic ground state among collinear orders", "method": {"name": "r²SCAN", "program": "dft", "known_error": "On metals of V to Ni other than oxides and halides in our tests, it told rightly whether a magnet has a net moment or is an antiferromagnet in 82 of 96, made strong magnets' net moments 14% too large on average, and gave moments to 13 of 22 that have no magnetic order. Its competing phases and elements may have used any of our builds. Put on one zero, their energies agreed within 0.13 meV per atom in nine of ten, but about one magnetic run in fifty ended in another state."}, "notes": ["The moments are spins alone, and a site's is that within a sphere whose radius is about 0.4 of its atom's shortest bond.", "A label such as Rh3 counts that element's sites, in the structure's order.", "Plain r²SCAN's moments in the antiferromagnetic metals that we tested were about right where the measured ones are large, but 1 to 2 μB too high where those are about 2 μB or less. Plain r²SCAN also gives moments, small or large, to many metals that have no magnetic order."], "caution": "Some of these results are doubtful; see the notes after them.", "structure": {"cell": {"a": 3.765, "c": 7.544}, "sites": [["Ni", "1a", 0, 0, 0], ["Ru", "1b", 0, 0, 0.5], ["Rh", "1c", 0.5, 0.5, 0], ["Rh", "1d", 0.5, 0.5, 0.5], ["Rh", "4i", 0, 0.5, 0.25]], "relaxed_in": "r²SCAN", "starting_structure": "a calculated one from the Alexandria database"}, "values": {"magnetic_order": "antiferromagnetic", "kind_of_order_is_decided_in_this_method": true, "net_moment_μB_per_formula_unit": 0.0, "site_moments_μB": {"Ni": [0.82, -0.82], "Ru": [0.09, -0.09], "Rh3": [0.04, -0.04, 0.0]}, "list_of_orders": [{"order": "spins opposed in none of the Ni–Ni pairs at 3.77 Å and all at 7.53 Å (0.3 μB on Rh)", "energy_meV_per_magnetic_atom": -1.1}, {"order": "parallel spins (0.3 μB on Rh)", "energy_meV_per_magnetic_atom": 0}, {"order": "the ground state's order (spins opposed in half of the Ni–Ni pairs at 3.77 Å and none at 7.53 Å)", "energy_meV_per_magnetic_atom": 0.5}, {"order": "spins opposed in none of the Ni–Ni pairs at 3.77 Å and half at 7.53 Å (0.3 μB on Rh)", "energy_meV_per_magnetic_atom": 3.4}]}, "ground_state": {"method": "r²SCAN", "program": "dft", "energy_above_hull_meV_per_atom": 24}, "notes_on_the_results": {"notes": ["By their coarse meshes of k-points, the list's energies can be several meV off.", "Spins are opposed in half of the Ni–Ni pairs at 3.77 Å and in all at 5.32 Å. The spins form alternating (100) layers, 3.8 Å apart.", "This is the lowest state found from 12 collinear starts. The list's distances and energies, per Ni, are from rougher runs with fewer k-points, on the structure relaxed from parallel spins. With the two compared states relaxed and with the full k-points, this state lies 15.1 meV per Ni below parallel spins. The order that is lowest in the list has no final run to set against this one, so the pattern of the opposed spins is in doubt. The list leaves out further states, from +4.0 up."]}}